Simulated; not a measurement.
{"formula": "Mn2CrF6", "space_group": "P4_2/mnm", "property": "effective masses", "method": {"name": "r²SCAN+U without spin–orbit coupling or phonons, as the bare bands' conductivity masses, averaged over each edge's carriers at 300 K", "program": "The DFT code and BoltzTraP2 26.3.1"}, "notes": ["A carrier's mass is the harmonic mean over directions.", "The distance to the next band is the least at one k-point, among the states within 0.1 eV of the edge.", "The moments are held in their order, which a real crystal may have lost at 300 K. Another order, even of nearly the same energy, can halve or double a heavy mass.", "Values are capped at 50 mₑ. A heavier mass is only rough, and the interpolation's noise can make it far too light.", "These masses can depend strongly on the U, and with the same U two codes differed by a quarter in one of our tests. Real carriers in such a crystal may hop as small polarons, which are left out.", "The remaining notes are on the crystal's structure and ground state.", "In our tests on five chlorides and bromides, the gap in r²SCAN with a U was up to 1.5 eV too narrow. We have tested no fluoride, whose gap may be several eV too narrow.", "r²SCAN+U can choose the wrong magnetic order, or give one to a crystal that really has none."], "caution": "Some of these results are doubtful; see the notes after them.", "values": {"electron_mass_mₑ": 1.7, "electron_masses_by_direction_mₑ": {"in the ab plane": 1.7, "along c": 1.8}, "electron_density_of_states_mass_mₑ": 1.4, "effective_density_of_conduction_states_at_300_K_per_cm3": 4.1e+19, "conduction_bottom_at": "Γ", "distance_to_the_next_conduction_band_of_its_spin_eV": 0.32, "hole_mass_mₑ": "over 50", "hole_masses_by_direction_mₑ": {"in the ab plane": "over 50", "along c": "over 50"}, "hole_density_of_states_mass_mₑ": 35, "effective_density_of_valence_states_at_300_K_per_cm3": 5.2e+21, "valence_top_at": "M", "distance_to_the_next_valence_band_of_its_spin_eV": 1.01}, "structure": {"cell": {"a": 4.79, "c": 10.18}, "sites": [["Mn", "4e", 0, 0, 0.3334], ["Cr", "2a", 0, 0, 0], ["F", "4f", 0.2955, 0.2955, 0], ["F", "8j", 0.305, 0.305, 0.3309]], "relaxed_in": "r²SCAN+U (U = 1.7 eV on Mn and 1 eV on Cr)", "starting_structure": "a calculated one from the Alexandria database"}, "ground_state": {"method": "r²SCAN+U", "program": "dft", "energy_above_hull_meV_per_atom": 25, "magnetic_order": "antiferromagnetic"}, "notes_on_the_results": {"notes": ["The valence band comes within 0.02 eV of its top at Γ too.", "Holes, whose edge lies at M: 380 mₑ in the ab plane and 56 along c, with a harmonic mean of 130. Their band comes within 0.02 eV of that edge at Γ, where the gap counts as direct. Their density-of-states mass, with all bands and valleys, is 35.1 mₑ. At the edge's own wavevector, the next band of its spin lies 1.08 eV lower. Among the states within 0.1 eV of the edge, that vertical distance falls to about 1.01 eV.", "The gap of these bands, 1.73 eV, is well under HSE06's, 3.24, but HSE06 can overstate the gaps of such compounds, so either may be the nearer.", "The remaining notes are on the crystal's structure and ground state.", "The lowest calculated mixture of competing phases rests on the fitted energy of Cr, with which that metal's compounds are usually off by 0.1 eV for each of its atoms, and seldom by over 0.3. Alloys and other metal-rich compounds of Cr are left out in r²SCAN+U, and one of them might lower the mixture."], "on_the_method": {"known_error": "We have no test on magnets or on bands as narrow as its holes', whose masses depend strongly on the functional and the U, and whose real carriers often hop as small polarons."}}, "run_times": {"this_property": ["r²SCAN+U single point with band energies, 6 runs (18 atoms, 192 k-points, spin-polarised): from 14 s (bands at 1 k-point) to 46 s (bands at 320 k-points) on 16 vCPUs (AMD EPYC), summing to 2.9 min.", "BoltzTraP2, band interpolation and Boltzmann transport (18 atoms, 6 bands, 223 irreducible k-points): 4 s on 4 vCPUs (AMD EPYC).", "Together these used 47 vCPU-minutes."]}}